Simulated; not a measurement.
{"title": "On NiCl₂(10-14) with one added NiCl₂ unit, one Ni atom takes 1 NMe₂ in exchange for the surface's halide", "sort": "ligand exchange", "process": "A model of a step in thermal atomic layer etching. Materials and reagents are varied systematically, so this pair needn't be a known or workable etch.", "surface": "NiCl₂(10-14) with one added NiCl₂ unit. The reacting atom is the added Ni. As prepared it has 4 Cl as neighbours, of which 1 Cl is terminal. But the starting surface here is a rebuilt form that a search found, 0.07 eV below the prepared one in r²SCAN+rVV10, in which the Ni atom has moved 2.9 Å and has 4 Cl as neighbours.", "notation": "Each energy is that of its equation's right side less the left, so it's negative where energy is released. What isn't in square brackets is a gas. NMe₂ is dimethylamide.", "series": [{"series": "On chlorides, heavier halides and chlorinated surfaces, a metal atom takes 1 NMe₂ in exchange for the surface's halide", "what_changes": "the surface", "here": "NiCl₂(10-14) with one added NiCl₂ unit"}, {"series": "On NiCl₂(10-14) with one added NiCl₂ unit, one Ni atom takes 1 of an anionic ligand in exchange for the surface's halide", "what_changes": "the ligand", "here": "NMe₂"}, {"series": "On NiCl₂(10-14) with one added NiCl₂ unit, one Ni atom takes one NMe₂ after another", "what_changes": "their number", "here": 1}], "method": {"slab": "The slab was cut from the crystal, at r²SCAN+rVV10's lattice, as a stoichiometric and nonpolar one whose ending the learned potential PET-MAD chose. Both its sides were relaxed in r²SCAN+rVV10 before its lowest atoms were held. One formula unit was then put on top, in the lowest place that the potential found, as a model of a rough surface. Its ions start in high spin, all parallel. The searches for lower electronic states keep that order, and no Hubbard U is used. For this record DFT relaxed all but the 18 held atoms of the slab's 75 (Ni₂₅Cl₅₀), in a periodic cell of 12.48 by 12.48 Å at 112° (1.44 nm²) that is 30 Å high.", "dft": "Plane-wave PAW DFT in our DFT code, with a cutoff of 570 eV (around which the plane waves fade out), the Γ point alone, Gaussian smearing of 0.02 eV and a dipole correction. Each gas is one molecule in a box, at the same cutoff. Structures were converged on r²SCAN+rVV10's own forces, to 0.03 eV/Å unless a doubt says otherwise, by our optimiser, in which a learned potential only chooses the next point. Each energy is then a single point with a search for lower electronic states, magnetic ones included. The values in HSE06-D3(BJ), rev-vdW-DF2, RPBE and ωB97M-V are such single points on r²SCAN+rVV10's structures, and not those methods' own minima or saddles. RPBE has no dispersion term, so can put a state that dispersion binds, as it does a large adsorbed molecule, far too high. The values on a finer k-mesh are single points on the same structures.", "search": "Each changed surface was searched with the potential PET-MAD-S 1.6, learned from r²SCAN without spin, with D3(BJ) added, in 144 to 480 relaxations from random starts, short hot dynamics, ligands placed anew and hops of anions. That potential was shown Mg in place of Ni, and Zn for the reacting atom. The lowest forms were then annealed and ranked again by a second learned potential, for further starts. Only forms in which every ligand is whole and bonded to the reacting atom, and no other metal atom has moved by over 1.6 Å, were counted. Those counts include a deeper search, from new starts and with more moves of anions, for the surface without its Ni atom and 2 Cl. The vacancy was also searched without the limit on moves, which gained 0.1 eV at most. More starts were then made from these states' forms and their relatives' (with other ligands, or more or fewer, on this slab or a like one), and most were first relaxed and ranked with a second learned potential. Such a start led DFT to the given form of [the starting surface]. This record's counts and times leave out that ranking, and the starts that weren't kept. Molecules' shapes and spins were searched with the learned potential OrbMol-v2. DFT relaxed the lowest one or few of each, and its own lowest is given. A lower form may exist.", "crystal": "The bulk crystal is NiCl₂ in the space group R-3m, relaxed in r²SCAN+rVV10, with a 7×7×7 mesh of k-points. It starts as a ferromagnet, and its largest moment in μB ends at 1.7 in HSE06-D3(BJ), 1.5 in RPBE, 1.4 in rev-vdW-DF2, 1.6 in r²SCAN+rVV10 and 1.7 in ωB97M-V."}, "known_errors": ["This sort missed our check against the temperatures at which chlorosilanes and TiCl₄ begin to etch fluoride powders, which tests only an order. Over 17 cases, the energy of an atom's whole removal from one flat face in r²SCAN+rVV10 put 28 of 38 like pairs (74%) in the measured order, where the mark was 75% and chance gives 50%. Those cases rest on seven slabs, and no other ligand or sort of surface was tested.", "A search with twice the effort and another seed led DFT to a form of one of the changed surfaces over 0.1 eV lower in 11 of 46 repeated cases (by up to 1.33 eV). Those repeats were made without any deeper search. On halides, slabs with 1.5 to 2.1 times the atoms changed 12 cases' energies by 0.076 eV on average (2.1% of their mean size), and by at most 0.22. VASP, on the same structures and where it found the same total moments, changed 26 cases' energies by 0.035 eV on average (1.3% of their mean size), and by at most 0.18. A finer k-mesh changed 24 cases' energies by 0.007 eV on average (0.2% of their mean size), and by at most 0.08.", "With two or more ligands on the atom, one search alone can miss a far lower form. ", "Molecules and crystals passed our check of the changes between like cases, against measured or tabulated enthalpies, which include the vibrations that these energies lack. r²SCAN+rVV10's mean errors, with their shares of the enthalpies' mean size, were 0.17 eV (5%) for 19 sublimations of halides, 0.10 eV (9%) for 13 gaseous dimers and adducts, 0.31 eV (33%) for 9 gas reactions that each exchange two to four F for Cl (half of it from InF₃ alone) and 0.33 eV (35%) for 4 reactions that form gaseous acetylacetonates. In the first two groups its values mostly lie above the enthalpies. On r²SCAN+rVV10's structures the four shares were 4, 8, 50 and 52% in HSE06-D3(BJ); 11, 10, 39 and 46% in rev-vdW-DF2; 43, 42, 41 and 53% in RPBE; 4, 5, 35 and 24% in ωB97M-V.", "Energies are electronic ones, extrapolated to no smearing, with no zero-point, thermal or entropy terms and no spin–orbit coupling. They hold for this slab and coverage, and the slab's size wasn't varied for this case.", "These are differences between minima. No barrier was calculated, nor any decomposition of the ligands, and each gas is the one written molecule, though some would condense or form larger ones."], "values": [{"quantity": "energy to take up the last ligand from its acid", "definition": "[the starting surface] + HNMe₂ → [the surface with 1 NMe₂ on its Ni atom and 1 Cl fewer] + HCl", "eV": {"r²SCAN+rVV10": 0.29, "HSE06-D3(BJ)": 0.43, "rev-vdW-DF2": 0.1, "r²SCAN+rVV10 on a finer k-mesh": 0.29}}, {"quantity": "energy for the atom to leave with its ligands", "definition": "[the surface with 1 NMe₂ on its Ni atom and 1 Cl fewer] → [the surface without its Ni atom and 2 Cl] + NiCl(NMe₂)", "eV": {"r²SCAN+rVV10": 1.92, "HSE06-D3(BJ)": 1.79, "rev-vdW-DF2": 1.48, "RPBE": 0.2, "r²SCAN+rVV10 on a finer k-mesh": 1.92}, "agreement": "The 3 methods with dispersion agree on the sign, and span 0.44 eV, or 23% of r²SCAN+rVV10's value. RPBE, without dispersion, has the same sign as r²SCAN+rVV10."}, {"quantity": "energy for the atom to leave as its plain halide", "definition": "[the starting surface] → [the surface without its Ni atom and 2 Cl] + NiCl₂", "eV": {"r²SCAN+rVV10": 1.54, "HSE06-D3(BJ)": 1.44, "rev-vdW-DF2": 1.03, "ωB97M-V": 1.49, "r²SCAN+rVV10 on a finer k-mesh": 1.54}}, {"quantity": "energy of the whole removal from this site", "definition": "[the starting surface] + HNMe₂ → [the surface without its Ni atom and 2 Cl] + NiCl(NMe₂) + HCl", "eV": {"r²SCAN+rVV10": 2.21, "HSE06-D3(BJ)": 2.22, "rev-vdW-DF2": 1.58, "ωB97M-V": 2.34, "r²SCAN+rVV10 on a finer k-mesh": 2.21}}, {"quantity": "energy of the whole removal from the bulk crystal", "definition": "[one Ni atom's share of the bulk crystal] + HNMe₂ → NiCl(NMe₂) + HCl", "eV": {"r²SCAN+rVV10": 3.28, "HSE06-D3(BJ)": 3.34, "rev-vdW-DF2": 2.58, "RPBE": 1.52, "ωB97M-V": 3.47}, "agreement": "The 4 methods with dispersion agree on the sign, and span 0.89 eV, or 27% of r²SCAN+rVV10's value. RPBE, without dispersion, has the same sign as r²SCAN+rVV10."}], "notes": ["With 1 NMe₂, the Ni atom has moved 3.4 Å from its place in the rebuilt surface.", "In rev-vdW-DF2 a slab has next to no gap where r²SCAN+rVV10 gives it one, so those values are less sure.", "rev-vdW-DF2's values are less sure, since the program warned of the surface with 1 NMe₂ on its Ni atom and 1 Cl fewer (lower energy magnetic state).", "RPBE's values are less sure, since the program warned of the starting surface and the surface with 1 NMe₂ on its Ni atom and 1 Cl fewer (lower energy magnetic state)."], "states": {"about": "All of these are r²SCAN+rVV10's, unless a key names another method. An atom's number is its place in the cell, and a bonded neighbour is any atom within about 1.3 times the sum of the covalent radii. Atoms' moments are Hirshfeld's. A slab's gap and edges are those of the whole thin slab at its k-points, surface states and underside included, so they aren't the material's own. Where a molecule has no bound empty level, its LUMO is a state of its box. The dipole is the whole cell's, and is positive where its positive end is on top. Numbers differ from state to state. Positions are those of the reacting atom, its ligands and their bonded neighbours, or of the atoms around a vacancy, with the vacuum along +z.", "each": [{"state": "the starting surface", "formula": "Ni₂₅Cl₅₀", "other_starts_relaxed_by_dft_lie_higher_by_eV": [0.07], "bonded_neighbours_Å": {"Ni73": "Cl74 2.17, Cl75 2.17, Cl66 2.31, Cl57 2.39"}, "bonds_that_tie_it_to_the_surface_Å": {"Ni73": [2.17, 2.17, 2.31, 2.39]}, "bader_charges_e": {"Ni73": 1.08}, "moments_muB": {"cell": 50.0, "Ni73": 1.66, "sizes on the other Ni": "1.59 to 1.62"}, "gap_eV": {"r²SCAN+rVV10": 1.29, "HSE06-D3(BJ)": 3.14}, "band_edges_from_the_vacuum_eV": {"r²SCAN+rVV10": {"highest_filled": -6.88, "lowest_empty": -5.59}, "HSE06-D3(BJ)": {"highest_filled": -7.68, "lowest_empty": -4.53}}, "dipole_e_Å": -0.1, "positions_Å": "Cl57 4.58 16.04 13.82; Cl66 2.78 13.38 14.08; Ni73 3.72 14.78 15.66; Cl74 5.49 13.60 16.13; Cl75 1.97 15.98 16.12"}, {"state": "the surface with 1 NMe₂ on its Ni atom and 1 Cl fewer", "formula": "Ni₂₅C₂H₆NCl₄₉", "other_starts_relaxed_by_dft_lie_higher_by_eV": [0.0, 0.0, 0.08, 0.09], "bonded_neighbours_Å": {"Ni73": "N75 1.90, Cl74 2.17, Cl61 2.33, Cl58 2.42"}, "bonds_that_tie_it_to_the_surface_Å": {"Ni73": [2.17, 2.33, 2.42]}, "ligands'_bonds_to_metal_atoms_Å": ["NMe₂: N75–Ni24 2.01, N75–Ni73 1.90"], "rise_from_its_starting_place_Å": -0.08, "bader_charges_e": {"Ni73": 1.04, "N75": -1.11, "sum over the ligands": -0.36}, "moments_muB": {"cell": 50.0, "Ni73": 1.62, "N75": 0.18, "sizes on the other Ni": "1.58 to 1.62"}, "gap_eV": {"r²SCAN+rVV10": 1.06, "HSE06-D3(BJ)": 2.92}, "band_edges_from_the_vacuum_eV": {"r²SCAN+rVV10": {"highest_filled": -5.83, "lowest_empty": -4.77}, "HSE06-D3(BJ)": {"highest_filled": -6.62, "lowest_empty": -3.7}}, "dipole_e_Å": 0.35, "positions_Å": "Ni24 8.09 11.59 13.81; Cl58 7.40 14.17 13.75; Cl61 5.57 11.44 14.01; Ni73 6.51 12.88 15.59; Cl74 4.78 14.06 16.18; N75 8.08 11.84 15.80; C76 7.82 10.65 16.61; C77 9.17 12.62 16.40; H78 7.00 10.07 16.18; H79 7.56 10.93 17.64; H80 8.71 10.00 16.65; H81 9.36 13.52 15.81; H82 10.10 12.03 16.43; H83 8.92 12.91 17.43"}, {"state": "HNMe₂", "formula": "C₂H₇N", "bonded_neighbours_Å": {"H1": "N2 1.01"}, "bader_charges_e": {"H1": 0.34, "N2": -1.03}}, {"state": "HCl", "formula": "HCl", "bonded_neighbours_Å": {"H1": "Cl2 1.28"}, "bader_charges_e": {"H1": 0.29, "Cl2": -0.29}}, {"state": "the surface without its Ni atom and 2 Cl", "formula": "Ni₂₄Cl₄₈", "other_starts_relaxed_by_dft_lie_higher_by_eV": [0.0], "bonded_neighbours_Å": {"Cl57": "Ni16 2.41, Ni22 2.41, Ni23 2.41", "Cl65": "Ni22 2.30, Ni23 2.30", "Ni22": "Cl64 2.30, Cl65 2.30, Cl46 2.32, Cl55 2.41, Cl57 2.41", "Ni23": "Cl60 2.30, Cl65 2.30, Cl48 2.32, Cl72 2.41, Cl57 2.41", "Cl72": "Ni19 2.41, Ni23 2.41, Ni24 2.41", "Ni24": "Cl60 2.30, Cl61 2.30, Cl58 2.32, Cl72 2.41, Cl59 2.41", "Ni19": "Cl53 2.38, Cl50 2.39, Cl51 2.39, Cl58 2.39, Cl48 2.39, Cl72 2.41"}, "moments_muB": {"cell": 48.0, "sizes on the other Ni": "1.59 to 1.62"}, "gap_eV": {"r²SCAN+rVV10": 1.77, "HSE06-D3(BJ)": 3.66}, "dipole_e_Å": -0.01, "positions_Å": "Ni19 12.09 2.51 11.15; Ni22 6.80 3.92 13.48; Ni23 9.66 1.99 13.48; Ni24 12.52 0.06 13.48; Cl57 9.17 4.35 13.55; Cl65 7.41 1.73 13.86; Cl72 12.03 2.42 13.55"}, {"state": "NiCl(NMe₂)", "formula": "NiC₂H₆NCl", "other_starts_relaxed_by_dft_lie_higher_by_eV": [0.36], "bonded_neighbours_Å": {"Ni1": "N3 1.77, Cl2 2.06"}, "bader_charges_e": {"Ni1": 0.85, "Cl2": -0.6, "N3": -1.08}, "moments_muB": {"molecule": 2.0, "Ni1": 1.41, "N3": 0.33, "Cl2": 0.12}, "homo_lumo_gap_eV": {"r²SCAN+rVV10": 1.42, "HSE06-D3(BJ)": 3.4}, "positions_Å": "Ni1 7.02 9.81 8.11; Cl2 6.22 11.68 7.78; N3 7.97 8.31 8.03; C4 7.77 7.22 8.96; C5 9.00 8.04 7.07; H6 6.98 7.45 9.68; H7 8.69 7.00 9.51; H8 7.48 6.30 8.42; H9 9.12 8.89 6.39; H10 9.96 7.85 7.56; H11 8.76 7.15 6.47"}, {"state": "NiCl₂", "formula": "NiCl₂", "bonded_neighbours_Å": {"Ni1": "Cl3 2.04, Cl2 2.04"}, "bader_charges_e": {"Ni1": 0.99, "Cl3": -0.49}, "moments_muB": {"molecule": 2.0, "Ni1": 1.55, "Cl2": 0.22, "Cl3": 0.22}}]}, "run_times": ["r²SCAN+rVV10 relaxation in our DFT code, with the learned potential PET-MAD choosing the steps, 10 runs (72 to 83 atoms): 136 to 1,333 s each on 16 vCPUs (AMD EPYC, Intel Xeon, Intel Xeon 6975P-C).", "r²SCAN+rVV10 single point in our DFT code, with a search for lower electronic states, 13 runs (72 to 83 atoms): 109 to 848 s each on 16 vCPUs (AMD EPYC, AMD EPYC 9755, Intel Xeon, Intel Xeon Platinum 8259CL).", "search for low forms with the learned potential PET-MAD and D3(BJ), 5 runs (72 to 83 atoms): 688 to 1,167 s each on 16 vCPUs (AMD EPYC, Intel Xeon).", "search for low forms with the learned potential PET-MAD and D3(BJ) (75 atoms): 799 s on 32 vCPUs (AMD EPYC).", "rev-vdW-DF2 single point in our DFT code, with a search for lower electronic states, 3 runs (72 to 83 atoms): 93 to 314 s each on 16 vCPUs (AMD EPYC, AMD EPYC 9755).", "RPBE single point in our DFT code, with a search for lower electronic states, 3 runs (72 to 83 atoms): 63 to 120 s each on 16 vCPUs (AMD EPYC, AMD EPYC 9755).", "HSE06-D3(BJ) single point in our DFT code, with a search for lower electronic states, 2 runs (75 to 83 atoms): 23 to 25 s each on one H100.", "ωB97M-V single point in our DFT code, with a search for lower electronic states (75 atoms): 65 s on one H100.", "anneals by molecular dynamics, and relaxations with a learned potential, and not DFT, 3 runs (72 to 83 atoms): 84 to 115 s each on one shared H100.", "search for a molecule's low forms with the learned potential OrbMol-v2, 4 runs (2 to 11 atoms): 9 to 44 s each on 8 vCPUs (AMD EPYC).", "r²SCAN+rVV10 relaxation of a molecule in our DFT code, with the learned potential OrbMol-v2 choosing the steps, 5 runs (2 to 11 atoms): 13 to 709 s each on 16 vCPUs (AMD EPYC, Intel Xeon).", "r²SCAN+rVV10 single point of a molecule in our DFT code, with a search for lower electronic states, 7 runs (2 to 11 atoms): 30 to 1,002 s each on 8 vCPUs (AMD EPYC, AMD EPYC 9755, Intel Xeon).", "rev-vdW-DF2 single point of a molecule in our DFT code, with a search for lower electronic states, 3 runs (2 to 10 atoms): 21 to 54 s each on 8 vCPUs (AMD EPYC).", "RPBE single point of a molecule in our DFT code, with a search for lower electronic states, 3 runs (2 to 10 atoms): 9 to 25 s each on 8 vCPUs (AMD EPYC).", "HSE06-D3(BJ) single point of a molecule in our DFT code, with a search for lower electronic states, 2 runs (2 to 10 atoms): 17 to 29 s each on 8 vCPUs (AMD EPYC).", "ωB97M-V single point of a molecule in our DFT code, with a search for lower electronic states, 2 runs (2 to 10 atoms): 60 to 83 s each on 8 vCPUs (AMD EPYC).", "HSE06-D3(BJ) single point in our DFT code, with a search for lower electronic states (72 atoms): 20 s on one H200.", "ωB97M-V single point in our DFT code, with a search for lower electronic states (72 atoms): 67 s on one H200.", "r²SCAN+rVV10 single point of a molecule in our DFT code, with a search for lower electronic states, 2 runs (11 atoms): 150 to 203 s each on 16 vCPUs (Intel Xeon).", "rev-vdW-DF2 single point of a molecule in our DFT code, with a search for lower electronic states (11 atoms): 62 s on 16 vCPUs (AMD EPYC 9755).", "RPBE single point of a molecule in our DFT code, with a search for lower electronic states (11 atoms): 32 s on 16 vCPUs (Intel Xeon).", "HSE06-D3(BJ) single point of a molecule in our DFT code, with a search for lower electronic states (11 atoms): 358 s on 16 vCPUs (Intel Xeon).", "ωB97M-V single point of a molecule in our DFT code, with a search for lower electronic states (11 atoms): 600 s on 16 vCPUs (Intel Xeon).", "HSE06-D3(BJ) single point of a molecule in our DFT code, with a search for lower electronic states (3 atoms): 13 s on one H200.", "ωB97M-V single point of a molecule in our DFT code, with a search for lower electronic states (3 atoms): 22 s on one H200.", "r²SCAN+rVV10 single point of the bulk crystal in our DFT code, with a search for lower electronic states (3 atoms): 4 s on 16 vCPUs (AMD EPYC).", "rev-vdW-DF2 single point of the bulk crystal in our DFT code, with a search for lower electronic states (3 atoms): 5 s on 16 vCPUs (AMD EPYC).", "RPBE single point of the bulk crystal in our DFT code, with a search for lower electronic states (3 atoms): 4 s on 16 vCPUs (AMD EPYC).", "HSE06-D3(BJ) single point of the bulk crystal in our DFT code, with a search for lower electronic states (3 atoms): 46 s on 16 vCPUs (AMD EPYC).", "ωB97M-V single point of the bulk crystal in our DFT code, with a search for lower electronic states (3 atoms): 14 s on one H200."]}